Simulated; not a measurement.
{"formula": "BaAu2(SO4)4", "space_group": "C2/m", "property": "effective masses", "method": {"name": "r²SCAN without spin–orbit coupling or phonons, as the bare bands' conductivity masses, averaged over each edge's carriers at 300 K", "program": "The DFT code and BoltzTraP2 26.3.1"}, "notes": ["A carrier's mass is the harmonic mean over directions.", "The distance to the next band is the least at one k-point, among the states within 0.1 eV of the edge.", "A density-of-states mass gives the effective density of states at 300 K, and can lie under the conductivity mass where a band isn't parabolic.", "Spin–orbit coupling on its heavy atoms can change the masses markedly.", "Values are capped at 50 mₑ. A heavier mass is only rough, and the interpolation's noise can make it far too light.", "Coordinates of k are in the reciprocal axes of the conventional cell.", "The remaining notes are on the crystal's structure and ground state.", "In our tests on compounds of Rh, Ir, Pd, Pt or Au with oxygen or a halogen, the gap in r²SCAN was typically 30 to 50% narrower than HSE06's, which may itself be too wide."], "caution": "Some of these results are doubtful; see the notes after them.", "structure": {"cell": {"a": 9.74, "b": 9.14, "c": 9.209, "beta": 112.21}, "sites": [["Ba", "2a", 0, 0, 0], ["Au", "2c", 0, 0, 0.5], ["Au", "2d", 0, 0.5, 0.5], ["S", "8j", 0.1579, 0.2494, 0.7262], ["O", "8j", 0.0208, 0.3483, 0.6634], ["O", "8j", 0.1369, 0.1637, 0.8474], ["O", "8j", 0.1583, 0.1515, 0.5909], ["O", "8j", 0.2077, 0.1662, 0.23]], "relaxed_in": "r²SCAN", "starting_structure": "a calculated one from the Materials Project"}, "values": {"electron_mass_mₑ": 21, "electron_masses_by_direction_mₑ": {"at 9° from [101]": 13, "along b": 16, "at 5° from [10−1]": "over 50"}, "electron_density_of_states_mass_mₑ": 18, "effective_density_of_conduction_states_at_300_K_per_cm3": 1.9e+21, "conduction_bottom_at": "zone-boundary point k = (0, 1, 0)", "distance_to_the_next_conduction_band_eV": 0.05, "hole_mass_mₑ": 8.7, "hole_masses_by_direction_mₑ": {"along b": 3.0, "at 2° from a": "over 50", "at 2° from the normal to the ab plane": "over 50"}, "hole_density_of_states_mass_mₑ": 12, "effective_density_of_valence_states_at_300_K_per_cm3": 1.1e+21, "valence_top_at": "zone-boundary point k = (0, 0, 0.5)", "distance_to_the_next_valence_band_eV": 0.13}, "ground_state": {"method": "r²SCAN", "program": "dft", "energy_above_hull_meV_per_atom": 0, "magnetic_order": "none"}, "notes_on_the_results": {"notes": ["Electrons, whose edge lies at the zone-boundary point k = (0, 1, 0): 13.0 mₑ at 9° from [101], 16.3 along b and 180 at 5° from [10−1], with a harmonic mean of 20.9. Their density-of-states mass, with all bands and valleys, is 17.6 mₑ. At the edge's own wavevector, the next band lies 0.26 eV higher. Among the states within 0.1 eV of the edge, that vertical distance falls to about 0.05 eV.", "Holes, whose edge lies at the zone-boundary point k = (0, 0, 0.5): 3.02 mₑ along b, 89 at 2° from a and 830 at 2° from the normal to the ab plane, with a harmonic mean of 8.73. Their density-of-states mass, with all bands and valleys, is 12.1 mₑ. At the edge's own wavevector, the next band lies 0.39 eV lower. Among the states within 0.1 eV of the edge, that vertical distance falls to about 0.13 eV."], "on_the_method": {"known_error": "We have no test on bands as narrow as its electrons' and holes', whose masses depend strongly on the functional, and whose real carriers often hop as small polarons."}}, "run_times": {"this_property": ["r²SCAN single point with band energies, 5 runs (23 atoms, 32 k-points): from 12 s (bands at 44 k-points) to 45 s (bands at 320 k-points) on 16 vCPUs (AMD EPYC), summing to 2.6 min.", "BoltzTraP2, band interpolation and Boltzmann transport (23 atoms, 5 bands, 437 irreducible k-points): 6 s on 4 vCPUs (AMD EPYC).", "Together these used 43 vCPU-minutes."]}}